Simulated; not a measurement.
{"formula": "YCo2RuC", "space_group": "P4/mmm", "property": "altermagnetism and spin splitting", "method": {"name": "r²SCAN", "program": "dft", "known_error": "Its classing of a given order agreed with a second analysis for all 137 antiferromagnets in our tests, so it is as sure as the calculated order and structure."}, "notes": ["The remaining notes are on the crystal's structure and ground state.", "r²SCAN puts the magnetic metals Cr, Fe and Co too low in energy beside many of their compounds, so one that has been made can seem unstable, most of all where that element is among its competing phases.", "r²SCAN can give a metal moments that are too large, or that the real one lacks, and can choose the wrong order."], "structure": {"cell": {"a": 3.961, "c": 4.095}, "sites": [["Y", "1a", 0, 0, 0], ["Co", "2e", 0, 0.5, 0.5], ["Ru", "1c", 0.5, 0.5, 0], ["C", "1d", 0.5, 0.5, 0.5]], "relaxed_in": "r²SCAN", "starting_structure": "a calculated one from the Alexandria database"}, "values": {"is_altermagnet": false, "largest_spin_moment_within_a_sphere_μB": 1.17, "best_other_order_less_best_altermagnet_meV_per_magnetic_atom": -162}, "ground_state": {"method": "r²SCAN", "program": "dft", "energy_above_hull_meV_per_atom": 146, "magnetic_order": "antiferromagnetic"}, "notes_on_the_results": {"notes": ["In the calculated order, spins are parallel out to 3.96 Å, and opposed in all of the Co–Co pairs at 4.10 Å and in all at 4.96 Å. The real crystal's pattern can be another.", "It isn't an altermagnet, since a translation takes one spin's atoms to the other's, which makes the two spins' bands the same at every k-point. Of the orders that were searched, the best altermagnet lies 162 meV per Co higher. That compares the best order of each sort on the structure and k-points of the search's rougher runs, and so leaves out what each gains by relaxing."]}}